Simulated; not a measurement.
{"formula": "Eu2Mo3O10(SeO3)2·H2O", "space_group": "P2_1/m", "property": "a calculation that gave no result", "of": {"calculation": "a calculation of field gradients", "settings": {"element": "O", "spin_orbit": false}}, "method": {"name": "a calculation of field gradients, for the crystal as relaxed in r²SCAN", "program": "dft"}, "notes": ["The remaining notes are on the crystal's structure and ground state.", "r²SCAN can make the volume of a compound of divalent Eu 5% too small. It also binds trivalent Eu too weakly, by about 0.6 eV for each Eu atom beyond its usual error, in our test against measurement.", "r²SCAN can choose the wrong magnetic order in a metal."], "caution": "The crystal's structure or ground state is in some doubt; see the notes after the results.", "structure": {"cell": {"a": 6.867, "b": 7.263, "c": 14.278, "beta": 99.62}, "sites": [["Eu", "2e", 0.1233, 0.25, 0.0417], ["Eu", "2e", 0.7483, 0.25, 0.6205], ["Mo", "2e", 0.6384, 0.25, 0.1687], ["Mo", "4f", 0.2828, 0.0046, 0.639], ["H", "4f", 0.2533, 0.1442, 0.853], ["Se", "2e", 0.2591, 0.25, 0.3117], ["Se", "2e", 0.7069, 0.25, 0.8856], ["O", "2e", 0.2037, 0.25, 0.8846], ["O", "2e", 0.3123, 0.25, 0.2004], ["O", "2e", 0.3944, 0.25, 0.6345], ["O", "2e", 0.488, 0.25, 0.0576], ["O", "2e", 0.7332, 0.25, 0.3238], ["O", "2e", 0.78, 0.25, 0.7793], ["O", "2e", 0.8774, 0.25, 0.142], ["O", "4f", 0.0459, 0.0707, 0.6489], ["O", "4f", 0.1549, 0.5747, 0.0552], ["O", "4f", 0.2563, 0.561, 0.5207], ["O", "4f", 0.3736, 0.5075, 0.7859], ["O", "4f", 0.3945, 0.0628, 0.3583]], "relaxed_in": "r²SCAN", "starting_structure": "a measured one from the Crystallography Open Database"}, "ground_state": {"method": "r²SCAN", "program": "dft", "energy_above_hull_meV_per_atom": 0, "magnetic_order": "ferromagnetic", "kind_of_order_is_decided_in_this_method": false}, "notes_on_the_results": {"notes": ["It was stopped before it finished.", "The remaining notes are on the crystal's structure and ground state.", "Its Eu has a moment of about 6 μB, which marks it as trivalent, or nearly so. The real trivalent ion has no moment in its ground state, since its orbital moment, which is left out here, cancels its spin. r²SCAN also puts its one empty majority-spin 4f level at or just above the Fermi level, which closes any real gap or makes it far too narrow.", "The magnetic order is undecided, since the lowest states are too close to rank with confidence.", "A distortion to a lower symmetry strains the crystal by up to 0.3% and shifts atoms by up to 0.06 Å, which is averaged out in the structure that is given.", "The ground state's Fermi level lies about 0.3 eV below a gap of about 1.6 eV, with 4 holes between them for every 52 atoms. r²SCAN puts europium's filled 4f states too high, which often closes a gap, and then makes its magnetic order unreliable. In that functional the crystal's electrons nearly fill whole bands, so the real one may well be a semiconductor."]}, "run_times": {"this_calculation": ["r²SCAN single point with electric field gradients (104 atoms, 80 k-points, spin-polarised): 92 min on 32 vCPUs (Intel Xeon).", "r²SCAN single point with electric field gradients, unfinished (104 atoms, 40 k-points, spin-polarised): 5.0 h on 16 vCPUs (Intel Xeon).", "Together these used 129 vCPU-hours."]}}